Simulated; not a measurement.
{"formula": "Sc2CO", "space_group": "Pmmn", "property": "orbital make-up of the electronic states", "method": {"name": "r²SCAN, with Löwdin's projections of the states", "program": "our DFT code", "known_error": "In our tests on 61 crystals, our DFT code and VASP agreed within 0.05 eV on a centre and 1 point on a share nine times in ten, but another choice of orbitals often changes a share by 10 to 60% of itself, and typically moves a centre by 0.1 eV, or by 0.3 for an early metal's d and 0.7 for a metal's p."}, "notes": ["Our DFT code projects the states on free atoms' orbitals, made orthogonal by Löwdin's method, and our own script averages over energy, so counts and shares are approximate.", "A shell's centre is the mean energy of the middle 80% of its filled states, over all its element's atoms, and its marks are the means around their 10% and 90% points. Its count includes its share of the bonds, so a formally empty shell has one too.", "What a shell has below the lowest energy that is counted, as in the 2s bands of N, O and F, is left out, so its count can be short.", "Energies are from the Fermi level, and states are counted down to −12 eV. A shell may have gaps between its marks, so its centre is a mean and needn't be a level. Weight in a distant band can pull a mark far out, and the centre too.", "Densities of states are of both spins, and are converged to about 5%, except beside narrow peaks and in dips. Those at the Fermi level are averaged over about 0.1 eV, so beside a steep edge they take in its tail.", "The rest of the states lies in shells that aren't named, such as most elements' outer s, or in no orbital, as between the atoms. Most metals' empty p shells aren't projected on, so their neighbours' counts and shares take in part of that weight.", "The d shell of Sc is wide enough to take in part of the neighbours' states, so its weight in the filled states and at the Fermi level can be too high."], "caution": "The crystal's structure or ground state is in some doubt; see the notes after the results.", "values": {"filled_shells": {"Sc 3d": {"electrons_per_atom": 1.6, "centre_eV": -2.84, "lower_mark_eV": -7.6, "upper_mark_eV": -0.8}, "C 2p": {"electrons_per_atom": 3.5, "centre_eV": -1.6, "lower_mark_eV": -2.8, "upper_mark_eV": -0.7}, "O 2p": {"electrons_per_atom": 5.0, "centre_eV": -5.11, "lower_mark_eV": -5.9, "upper_mark_eV": -4.1}}, "states_at_the_fermi_level_per_eV_per_atom": 0.02, "mean_states_per_eV_per_atom_in_ranges_from_the_fermi_level": {"−1.5 to 0 eV": 0.51, "−0.3 to 0 eV": 0.027, "0 to 0.3 eV": 0.024, "0 to 1.5 eV": 0.11}, "shares_at_the_fermi_level_percent": {"Sc 3d": 57, "C 2p": 35, "O 2p": 6, "the rest": 2}, "states_at_the_fermi_level_per_eV_per_atom_of_its_element": {"Sc 3d": 0.022, "C 2p": 0.027, "O 2p": 0.005}}, "structure": {"origin_choice": 2, "cell": {"a": 3.237, "b": 4.546, "c": 6.503}, "sites": [["Sc", "2a", 0.25, 0.25, 0.1176], ["Sc", "2a", 0.25, 0.25, 0.6343], ["C", "2b", 0.25, 0.75, 0.1358], ["O", "2b", 0.25, 0.75, 0.6171]], "relaxed_in": "r²SCAN", "starting_structure": "a calculated one from the Alexandria database"}, "ground_state": {"method": "r²SCAN", "program": "our DFT code", "energy_above_hull_meV_per_atom": 24, "magnetic_order": "none"}, "notes_on_the_results": {"notes": ["Within 1.5 eV of the Fermi level the density of states, per eV and atom and averaged over about 0.1 eV, is highest (1.08) at −1.45 eV. It stays above half of that from −1.83 to −0.73 eV, which reaches beyond those 1.5 eV. Within 1.5 eV of the Fermi level it is lowest (0.013) at +0.05 eV.", "The remaining notes are on the crystal's structure and ground state.", "The crystal lies 24 meV per atom above another structure of this formula, one from our own calculations in space group I4_1/amd.", "The ground state's bands, in r²SCAN, touch or overlap only slightly, and that functional can close a real gap."]}, "run_times": {"this_property": ["Our DFT code, r²SCAN single point with density of states (8 atoms, 528 k-points, 3,000-point k-mesh for the density of states): 9 s on 16 vCPUs (AMD EPYC)."]}}